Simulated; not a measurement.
{"formula": "GaN", "space_group": "F-43m", "property": "point defect", "of": {"defect": "N on Ga's site"}, "method": {"name": "HSE06 supercell at one k-point, with the atoms held where r²SCAN left them after a search in PBEsol, and corrected for its size", "program": "VASP 6.6.1, with our DFT code for the band gap and the permittivities, and pydefect 0.10.1 for the correction", "known_error": "This sort of defect wasn't checked systematically, but donors' levels deeper than 0.1 eV were 0.3 eV from measured ones on average, and anion vacancies' 0.5 eV."}, "notes": ["Only the nearest neighbours are listed, so longer bonds may be left out.", "The remaining notes are on the crystal's structure and ground state.", "The gap in r²SCAN is typically 20 to 30% too narrow, by our tests."], "caution": "Some of these results are doubtful; see the notes after them.", "structure": {"cell": {"a": 4.498}, "sites": [["Ga", "4a", 0, 0, 0], ["N", "4c", 0.25, 0.25, 0.25]], "relaxed_in": "r²SCAN", "starting_structure": "a calculated one from the Open Quantum Materials Database"}, "values": {"host_band_gap_eV": 3.0, "stable_charges": null, "transition_levels": [{"charges": "+2/+1", "above_valence_band_eV": null, "below_conduction_band_eV": null}, {"charges": "+1/0", "above_valence_band_eV": null, "below_conduction_band_eV": null}, {"charges": "0/-1", "above_valence_band_eV": 2.27, "below_conduction_band_eV": 0.73}]}, "ground_state": {"method": "r²SCAN", "program": "our DFT code", "energy_above_hull_meV_per_atom": 7, "magnetic_order": "none"}, "repeats": [{"of": "the study of a defect in HSE06", "report": ["Where the record gives no value, any figure that this repeat has for it isn't a value either.", "Our DFT code repeated one HSE06 run for each charge that counts, on the structure that was picked from VASP's runs, with its own PAW files. Counting from the valence-band top, it has (+2/+1) at 0.49 eV (0.51 eV); (+1/0) at 1.82 eV (1.84 eV); (0/−1) at 2.24 eV (2.27 eV). VASP's values are in brackets. The gap, the step from the supercell's k-point to the true valence-band top and the permittivity weren't repeated. Our DFT code's orbitals weren't examined, so VASP's runs decide which states count.", "The repeat doesn't remove any doubt that the notes give."], "run_times": {"this_calculation": ["Our DFT code, HSE06 single point, 5 runs (54 atoms, 1 k-point): from 20 s to 52 s (spin-polarised, charged cell) on 16 vCPUs (AMD EPYC), summing to 3.0 min.", "pydefect, finite-size charge corrections, 3 runs: 2 to 3 s each on 4 vCPUs (Intel Xeon), summing to 7 s.", "Our DFT code, r²SCAN single point with band energies (2 atoms, 9×9×9 k-mesh, bands at 26 k-points): 4 s on 4 vCPUs (AMD EPYC).", "Together these used 48 vCPU-minutes."]}}], "notes_on_the_results": {"notes": ["Charges from +2 to −2 were calculated, in a supercell of 54 atoms whose images lie 9.5 Å apart. There, at one mean-value k-point, away from Γ, VASP relaxed 15 defect structures with PBEsol, and then, with r²SCAN, the best at each charge that the defect held. A relaxation stops, often at its first step in the second functional, once it is predicted to gain under 4 meV more in the first or 8 meV in the second, and that gain is counted. One that runs out of steps may have up to 50 meV left. The size correction (after Kumagai and Oba) uses a static permittivity of 9.9.", "VASP then ran HSE06 on four of the defect's structures and on the perfect cell, with the atoms held. Those are the states that were stable in r²SCAN or might become so, and the hybrid hasn't tested any other charge. The valence-band top is the perfect cell's highest level, moved by r²SCAN's step from its k-point to the true top, and the gap of 3.0 eV is HSE06's by our DFT code.", "The study in r²SCAN has these doubts. A separate search, for the crystal's doping limits, found this defect lower, with a formation energy at the valence-band top of 6.77 eV at a charge of +2. So which charges are stable isn't settled, nor is any level or energy that this undercuts. The hybrid ran only on its structures, so a level beside a charge of +2 and +1 isn't settled here either.", "As the Fermi level rises through the gap, the defect's charge seems to go from +2 to +1, then 0, then −1. (+2/+1) isn't settled, and came out 0.51 eV above the valence-band top and 2.49 eV below the conduction-band bottom. (+1/0) isn't settled, and came out 1.84 eV above the valence-band top and 1.16 eV below the conduction-band bottom. (0/−1) lies 2.27 eV above the valence-band top and 0.73 eV below the conduction-band bottom.", "Counting from the valence-band top, the study from r²SCAN's energies, in the same gap, has (+2/+1) at 0.35 eV; (+1/0) at 1.49 eV; (0/−1) at 2.43 eV. Not all of that study's levels are settled.", "At a charge of +2, it has 4 N at 1.56 to 1.62 Å, where Ga had 4 N at 1.95 Å. At a charge of +1, with one unpaired electron and 72% of the atoms' spin on two N, it has 3 N at 1.49 Å, where Ga had 4 N at 1.95 Å, and lies 0.3 Å off the site. At a charge of 0, it has 2 N at 1.47 Å, where Ga had 4 N at 1.95 Å, and lies 0.3 Å off the site. At a charge of −1, with one unpaired electron and 66% of the atoms' spin on one N, it has 2 N at 1.47 Å, where Ga had 4 N at 1.95 Å, and lies 1.0 Å off the site.", "At a charge of 0, HSE06 leaves a force of 1.0 eV/Å, net of any in the perfect cell, on an atom, so that state might gain up to some tenths of an eV by relaxing.", "HSE06 often makes so wide a gap too narrow, by a few tenths of an eV or, in the widest, by over 2 eV, so levels may lie further from one edge or both than is given, and one just inside the true gap may be missed.", "The remaining notes are on the crystal's structure and ground state.", "The crystal lies 7 meV per atom above another structure of this formula, one from the Materials Project in space group P6_3mc."]}, "run_times": {"this_property": ["Our DFT code, r²SCAN single point (2 atoms, 7×7×7 k-mesh): 3 s on 4 vCPUs (Intel Xeon 6975P-C).", "Our DFT code, HSE06 single point (2 atoms, 7×7×7 k-mesh): 2 s on 16 vCPUs (AMD EPYC).", "Our DFT code, r²SCAN single point with band energies (2 atoms, 9×9×9 k-mesh, bands at 4 k-points): 5 s on 4 vCPUs (AMD EPYC).", "Our DFT code, r²SCAN DFPT Γ-point phonons, permittivity and Born charges with their ground state (2 atoms, 9×9×9 k-mesh, 9×9×9 k-mesh for the density and further k-points of its own for the field's response): 14 s on 4 vCPUs (Intel Xeon Platinum 8124M).", "pydefect, finite-size charge corrections, 18 runs: 1 to 3 s each on 4 vCPUs, summing to 37 s.", "Its runs, timed or not, include those on the perfect crystal, and the semilocal search for the defect's structures."]}}